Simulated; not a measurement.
{"formula": "La12Si5Bi", "space_group": "Immm", "property": "Bader charges", "method": {"name": "r²SCAN, with Bader's analysis of the density", "program": "our DFT code", "known_error": "In our tests on over 100 crystals, our DFT code's and VASP's mean charges of an element differed by 0.01 e in the median, and by about 0.3 e at most, in perchlorates, where our DFT code's match a calculation with all the electrons."}, "notes": ["Sites are numbered by element in the order of the structure's list, and are given only where an element's atoms differ by 0.05 e or more.", "A Bader charge is not an oxidation state: in a salt it's usually smaller, and in an alloy it also counts how the atoms share the space.", "Our own script averages the atoms' charges, and gives any maximum of the density on a bond between two like atoms of a non-metal or metalloid to those atoms.", "Electrons between the atoms, as in an electride, count as an atom's unless the density has a maximum there.", "The values leave out spin–orbit coupling."], "caution": "The crystal's structure or ground state is in some doubt; see the notes after the results.", "values": {"mean_charges_e": {"La": 0.85, "Si": -1.67, "Bi": -1.8}, "charges_of_unlike_sites_e": {"La1": 0.68, "La2": 0.91, "La3": 0.94, "Si1": -2.09, "Si2": -1.55, "Si3": -1.58}, "mean_basin_volumes_Å3": {"La": 29.5, "Si": 30.1, "Bi": 47.5}}, "structure": {"cell": {"a": 9.831, "b": 10.239, "c": 10.979}, "sites": [["La", "8l", 0, 0.2003, 0.2253], ["La", "8m", 0.2925, 0, 0.3165], ["La", "8n", 0.2667, 0.184, 0], ["Si", "2a", 0, 0, 0], ["Si", "4g", 0, 0.3823, 0], ["Si", "4j", 0.5, 0, 0.109], ["Bi", "2c", 0.5, 0.5, 0]], "relaxed_in": "r²SCAN", "starting_structure": "a calculated one from the Alexandria database"}, "ground_state": {"method": "r²SCAN", "program": "our DFT code", "energy_above_hull_meV_per_atom": 29, "magnetic_order": "ferromagnetic", "kind_of_order_is_decided_in_this_method": false}, "notes_on_the_results": {"notes": ["The remaining notes are on the crystal's structure and ground state.", "The magnetic order is undecided, since the lowest states are too close to rank with confidence. DFT often gives a metal weak moments that the real one lacks, so this one's may not be real."]}, "run_times": {"this_property": ["Our DFT code, r²SCAN single point with Bader charges (18 atoms, 192 k-points, spin-polarised): 91 s on 16 vCPUs (AMD EPYC)."]}}